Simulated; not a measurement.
{"material": "amorphous SiO₂/largely crystalline HfO₂ with an oxide layer of 50% Mo and 50% Ta", "family": "dipole layers between amorphous silica and largely crystalline hafnia", "design": {"dopant": "Mo", "codopant": "Ta", "share": 50}, "added_cations_1e14_per_cm2": {"Mo": 3.63, "Ta": 3.63}, "method": "Learned potentials made this structure. NEP89 quenched the two films, and PET-MAD relaxed them, and then, with every mass set to 25 u, melted the middle of the stack at 5000 K, held it at 3200 K for 4.5 ps, cooled it to 1400 K in 9 ps and then to 100 K, and relaxed it. r²SCAN at 500 eV (PAW, Γ point, dipole correction) then relaxed it for up to 12 steps, towards 0.12 eV/Å. Atoms tagged 0 stayed where the potentials put them, and those tagged 2 moved as one body. The undoped stacks' and crystalline oxides' values were calculated beforehand in the DFT code, with the same PAW files. A threshold shift is the vacuum step of a blank, which is the same stack with a layer of HfO₂, less this stack's.", "check_against_measurements": "This method missed its check: for six elements, differences between mean shifts were 0.32 V off, where 0.25 was allowed and predicting no change gives 0.44. That supports a large change's direction, and not its size. The other quantities are unchecked. No measured shift was compared for Mo.", "limits": "There is no silicon channel, gate metal or fixed charge, and the layer was put at the interface by hand. The potentials have no explicit long-range electrostatics. PET-MAD's energies favour large dipoles more than r²SCAN's do, so it probably exaggerates differences between layers. The slab's free faces can set its gap. The melt's height is fixed by an assumed volume for each oxide, which the added thickness mostly repeats.", "note": "This is one small glass. Its step scatters from glass to glass by 0.6 to 1.2 V, depending on the layer, so only the mean of many is a prediction. A state's shares are as the DFT code divides it among the atoms, and another division would give other shares.", "zero_of_the_shifts": "The blank only adds HfO₂ to HfO₂, which should shift nothing, yet its vacuum step lies 0.26 ± 0.05 V from that of the stack with no layer, for an unknown cause. So the zero of these shifts is unsure by about that much, and those from the blank were mostly more negative than the measured ones.", "threshold_shift_of_all_cells_V": {"mean": -0.344, "standard_error": 0.074, "cells": 125, "mean_from_the_stack_with_no_layer": -0.078}, "left_out_of_the_mean_because": "the gap was under 0.2 eV", "r2SCAN": {"vacuum_step_hafnia_less_silica_eV": -2.228, "slab_gap_eV": 0.042, "highest_filled_state_shares": {"Si": 0.07, "O": 0.93, "Hf": 0.0, "Mo": 0.0, "Ta": 0.0}, "lowest_empty_state_shares": {"Si": 0.02, "O": 0.37, "Hf": 0.0, "Mo": 0.59, "Ta": 0.01}, "threshold_shift_V": 0.445, "largest_force_left_eV_per_angstrom": 0.112, "dopants": {"Mo": {"effective_coordination_number": 4.16, "oxygen_bond_angstrom": 1.804, "share_of_its_oxygens_on_Si": 0.26, "share_of_its_oxygens_on_Hf": 0.42}, "Ta": {"effective_coordination_number": 4.95, "oxygen_bond_angstrom": 1.949, "share_of_its_oxygens_on_Si": 0.16, "share_of_its_oxygens_on_Hf": 0.63}}, "Si_O_Si_bridges": 43, "oxygens_on_one_Si": 10, "O_O_bonds": 0}, "structure_from_the_learned_potentials": {"cell_angstrom": [10.5, 10.5, 30.0], "elements": "Si Si Si O O Si O Si O O O O O Si O Si O Si O O O Si O O Si O O O O O Si Si Si O Si Si O Si O O O O Si O Si O O O O O Si Si O O O Si Si O O O Si O O Si O O O O O O O O O O Hf O Hf Hf Hf O O Hf O O O O O O Hf Hf O Hf Hf O O Hf Hf O O Hf Hf Hf O O O Hf O Hf O Hf Hf O O O O O Hf O O Hf O O O O O O O O O O Hf O O O O O Hf O O Hf O O O Hf O O Mo O O O O O Mo O Ta O O O O Mo O Ta Ta O O O Mo O O O O O Ta O", "tags": "011111111000010101011101111100100011001111100111110000000001000010010111211122221121122112212122121221212111221211121122111121211211222121222221111111111111111111111111111111", "positions_angstrom": [[6.223, 4.49, 6.42], [5.897, 4.572, 9.394], [8.156, 2.938, 10.759], [3.623, 3.176, 11.48], [0.926, 7.936, 17.379], [2.78, 5.2, 8.619], [2.973, 5.081, 7.086], [3.202, 7.155, 10.602], [1.24, 4.689, 9.216], [4.187, 0.811, 5.769], [7.568, 8.087, 5.871], [6.368, 3.982, 7.948], [7.666, 4.291, 5.672], [6.331, 9.453, 14.725], [9.73, 7.758, 7.352], [4.06, 1.64, 11.737], [4.166, 2.169, 7.964], [7.012, 1.039, 12.674], [9.373, 4.705, 7.606], [5.445, 1.525, 12.594], [2.758, 1.048, 12.535], [1.163, 0.713, 12.454], [4.89, 8.663, 6.224], [2.802, 5.885, 11.552], [9.274, 2.745, 13.399], [6.557, 5.995, 9.955], [6.773, 8.885, 10.445], [7.966, 1.804, 13.752], [3.679, 10.112, 8.063], [10.27, 10.38, 7.08], [6.947, 9.402, 8.885], [9.988, 9.17, 8.094], [6.169, 7.696, 6.68], [6.127, 0.39, 8.245], [6.27, 7.357, 10.784], [3.52, 4.593, 12.203], [9.416, 6.224, 5.323], [9.2, 7.764, 5.817], [9.348, 3.195, 9.681], [2.792, 6.781, 9.116], [6.028, 7.298, 18.445], [0.12, 1.855, 12.967], [1.086, 9.173, 10.38], [8.571, 9.499, 8.771], [10.389, 3.931, 8.619], [4.699, 7.525, 10.978], [7.765, 1.362, 11.235], [6.678, 3.506, 10.379], [0.028, 8.287, 11.393], [0.818, 6.288, 13.501], [9.216, 4.729, 5.976], [3.746, 9.859, 6.443], [6.428, 7.874, 8.304], [5.076, 3.48, 5.814], [2.205, 9.547, 5.902], [0.645, 10.102, 5.747], [0.906, 2.618, 6.077], [0.977, 9.071, 8.714], [0.717, 1.18, 5.275], [4.261, 4.721, 9.456], [3.995, 2.358, 6.343], [5.842, 6.102, 6.382], [2.51, 2.918, 5.951], [4.596, 0.791, 8.726], [4.328, 0.899, 10.317], [0.59, 2.769, 7.697], [10.373, 3.712, 5.4], [2.455, 8.551, 10.962], [10.183, 8.895, 5.051], [6.806, 7.051, 12.351], [6.958, 10.038, 13.348], [5.088, 4.99, 12.584], [9.781, 4.699, 23.126], [1.141, 5.503, 18.954], [6.294, 3.133, 20.835], [8.344, 6.147, 16.673], [1.032, 0.564, 23.419], [6.281, 8.472, 24.516], [2.777, 3.226, 24.519], [6.281, 9.946, 23.127], [4.515, 2.263, 17.32], [9.651, 1.871, 20.753], [6.281, 1.974, 22.934], [9.718, 7.011, 19.593], [5.004, 8.547, 20.558], [4.529, 1.929, 24.892], [1.031, 1.934, 24.892], [4.639, 0.738, 21.319], [6.24, 10.126, 20.755], [9.781, 3.228, 24.519], [2.782, 9.949, 23.133], [9.772, 5.179, 20.621], [6.278, 3.225, 24.518], [4.703, 9.592, 14.535], [1.031, 7.182, 24.892], [9.784, 8.477, 24.52], [4.345, 8.793, 18.634], [2.781, 1.976, 22.933], [4.23, 6.708, 14.279], [4.531, 0.562, 23.418], [4.529, 5.811, 23.412], [7.347, 7.744, 17.005], [6.284, 7.223, 22.929], [8.019, 5.921, 21.323], [8.027, 1.93, 24.89], [9.176, 9.134, 19.91], [1.459, 5.225, 16.205], [2.831, 1.503, 20.698], [8.032, 7.18, 24.885], [1.03, 5.816, 23.416], [6.271, 6.741, 20.564], [1.027, 4.376, 24.945], [6.654, 1.676, 19.497], [6.19, 4.762, 19.88], [2.099, 2.247, 18.918], [4.53, 4.371, 24.94], [8.277, 4.158, 16.244], [4.486, 5.994, 21.309], [9.787, 1.979, 22.935], [2.782, 8.475, 24.518], [0.952, 0.968, 21.257], [7.638, 2.104, 16.848], [9.146, 0.733, 19.01], [8.203, 0.316, 21.279], [8.029, 4.372, 24.941], [3.119, 0.005, 19.181], [9.783, 9.949, 23.132], [6.831, 5.126, 14.634], [1.111, 5.593, 21.355], [6.28, 4.696, 23.126], [2.953, 5.145, 20.473], [0.69, 8.958, 19.942], [4.532, 7.178, 24.885], [2.78, 7.226, 22.932], [9.792, 7.228, 22.933], [8.488, 9.076, 18.028], [8.03, 5.811, 23.414], [3.813, 3.323, 20.758], [2.778, 4.699, 23.13], [8.031, 0.561, 23.419], [4.533, 9.619, 24.943], [8.03, 9.621, 24.944], [1.033, 9.625, 24.949], [1.064, 3.793, 17.792], [6.09, 9.979, 18.724], [1.974, 2.509, 16.51], [4.645, 4.064, 17.236], [4.011, 4.701, 15.758], [3.547, 4.744, 18.478], [0.963, 9.87, 13.375], [2.678, 4.426, 13.589], [8.788, 3.611, 12.11], [5.882, 6.221, 13.713], [1.986, 7.929, 14.669], [2.861, 1.112, 17.448], [9.678, 3.776, 17.504], [1.939, 10.373, 16.244], [7.52, 8.438, 20.685], [9.435, 8.15, 14.029], [1.086, 7.442, 18.972], [6.346, 4.419, 17.197], [2.33, 5.865, 14.764], [3.245, 9.11, 15.663], [2.872, 7.332, 19.429], [0.071, 3.43, 19.932], [4.248, 10.217, 17.007], [0.4, 8.067, 13.237], [9.432, 3.678, 14.69], [6.578, 7.818, 14.978], [6.977, 9.924, 16.17], [0.882, 0.204, 10.907], [8.28, 3.336, 21.081], [7.512, 0.656, 17.919], [3.691, 7.795, 16.869]]}, "structure_after_r2SCAN": {"cell_angstrom": [10.5, 10.5, 30.0], "elements": "Si Si Si O O Si O Si O O O O O Si O Si O Si O O O Si O O Si O O O O O Si Si Si O Si Si O Si O O O O Si O Si O O O O O Si Si O O O Si Si O O O Si O O Si O O O O O O O O O O Hf O Hf Hf Hf O O Hf O O O O O O Hf Hf O Hf Hf O O Hf Hf O O Hf Hf Hf O O O Hf O Hf O Hf Hf O O O O O Hf O O Hf O O O O O O O O O O Hf O O O O O Hf O O Hf O O O Hf O O Mo O O O O O Mo O Ta O O O O Mo O Ta Ta O O O Mo O O O O O Ta O", "tags": "011111111000010101011101111100100011001111100111110000000001000010010111211122221121122112212122121221212111221211121122111121211211222121222221111111111111111111111111111111", "positions_angstrom": [[6.223, 4.49, 6.42], [5.862, 4.602, 9.368], [8.124, 2.998, 10.695], [3.638, 3.189, 11.42], [1.095, 8.251, 17.099], [2.739, 5.231, 8.589], [2.932, 5.106, 7.073], [3.162, 7.192, 10.567], [1.228, 4.686, 9.233], [4.187, 0.811, 5.769], [7.568, 8.087, 5.871], [6.368, 3.982, 7.948], [7.666, 4.291, 5.672], [6.353, 9.55, 14.535], [9.73, 7.758, 7.352], [4.105, 1.668, 11.716], [4.166, 2.169, 7.964], [7.07, 1.104, 12.579], [9.373, 4.705, 7.606], [5.499, 1.606, 12.562], [2.806, 1.092, 12.536], [1.197, 0.848, 12.372], [4.89, 8.663, 6.224], [2.833, 5.926, 11.54], [9.311, 2.85, 13.282], [6.539, 6.018, 9.922], [6.75, 8.941, 10.415], [8.06, 1.84, 13.648], [3.679, 10.112, 8.063], [10.27, 10.38, 7.08], [6.946, 9.428, 8.86], [9.988, 9.17, 8.094], [6.169, 7.696, 6.68], [6.127, 0.39, 8.245], [6.233, 7.408, 10.694], [3.558, 4.608, 12.136], [9.416, 6.224, 5.323], [9.2, 7.764, 5.817], [9.336, 3.204, 9.65], [2.721, 6.812, 9.1], [6.195, 7.622, 18.214], [0.184, 2.038, 12.807], [1.08, 9.253, 10.358], [8.571, 9.499, 8.771], [10.389, 3.931, 8.619], [4.663, 7.605, 10.862], [7.786, 1.417, 11.135], [6.629, 3.539, 10.361], [-0.073, 8.48, 11.348], [0.779, 6.449, 13.348], [9.216, 4.729, 5.976], [3.746, 9.859, 6.443], [6.428, 7.874, 8.304], [5.076, 3.48, 5.814], [2.205, 9.547, 5.902], [0.645, 10.102, 5.747], [0.906, 2.618, 6.077], [0.977, 9.071, 8.714], [0.717, 1.18, 5.275], [4.235, 4.771, 9.44], [3.995, 2.358, 6.343], [5.842, 6.102, 6.382], [2.51, 2.918, 5.951], [4.596, 0.791, 8.726], [4.35, 0.886, 10.318], [0.59, 2.769, 7.697], [10.373, 3.712, 5.4], [2.374, 8.545, 11.014], [10.183, 8.895, 5.051], [6.778, 7.114, 12.261], [7.025, 10.076, 13.162], [5.11, 5.004, 12.536], [9.94, 5.092, 22.864], [1.141, 5.858, 18.705], [6.489, 3.458, 20.584], [8.504, 6.398, 16.494], [1.191, 0.957, 23.158], [6.44, 8.866, 24.254], [2.936, 3.619, 24.257], [6.44, 10.339, 22.865], [4.653, 2.507, 17.229], [9.824, 2.226, 20.496], [6.439, 2.367, 22.672], [9.843, 7.418, 19.326], [5.148, 8.903, 20.305], [4.688, 2.322, 24.63], [1.19, 2.327, 24.63], [4.8, 1.13, 21.061], [6.384, 10.485, 20.506], [9.939, 3.621, 24.257], [2.941, 10.342, 22.871], [9.948, 5.554, 20.328], [6.436, 3.618, 24.256], [4.737, 9.716, 14.309], [1.19, 7.575, 24.63], [9.943, 8.87, 24.259], [4.481, 9.135, 18.383], [2.94, 2.37, 22.671], [4.194, 6.832, 14.119], [4.689, 0.955, 23.156], [4.687, 6.204, 23.15], [7.523, 8.011, 16.78], [6.443, 7.616, 22.668], [8.179, 6.286, 21.045], [8.185, 2.323, 24.628], [9.343, 9.488, 19.667], [1.641, 5.511, 16.041], [2.969, 1.84, 20.438], [8.19, 7.572, 24.623], [1.189, 6.209, 23.154], [6.428, 7.092, 20.309], [1.186, 4.769, 24.683], [6.834, 1.992, 19.253], [6.303, 5.086, 19.65], [2.153, 2.469, 18.655], [4.688, 4.764, 24.678], [8.412, 4.4, 16.092], [4.64, 6.348, 21.052], [9.946, 2.372, 22.673], [2.94, 8.868, 24.257], [1.1, 1.296, 21.015], [7.781, 2.353, 16.597], [9.307, 1.058, 18.774], [8.347, 0.694, 21.044], [8.188, 4.765, 24.679], [3.29, 0.305, 18.949], [9.942, 10.342, 22.87], [6.97, 5.259, 14.505], [1.256, 6.042, 21.089], [6.439, 5.089, 22.865], [3.083, 5.539, 20.226], [0.857, 9.331, 19.632], [4.691, 7.57, 24.623], [2.938, 7.619, 22.67], [9.95, 7.621, 22.671], [8.619, 9.431, 17.786], [8.188, 6.204, 23.152], [3.858, 3.675, 20.472], [2.936, 5.092, 22.868], [8.189, 0.954, 23.157], [4.692, 10.012, 24.682], [8.188, 10.014, 24.682], [1.192, 10.018, 24.687], [1.242, 4.094, 17.593], [6.198, 10.333, 18.468], [2.138, 2.815, 16.26], [4.795, 4.299, 17.092], [4.266, 4.786, 15.543], [3.563, 5.033, 18.223], [0.862, 10.056, 13.312], [2.695, 4.468, 13.517], [8.729, 3.71, 12.035], [5.896, 6.281, 13.63], [2.016, 8.14, 14.428], [2.957, 1.386, 17.186], [9.841, 4.041, 17.358], [1.992, 10.634, 16.048], [7.662, 8.815, 20.408], [9.418, 8.296, 14.037], [1.226, 7.791, 18.711], [6.503, 4.648, 17.08], [2.34, 6.055, 14.475], [3.263, 9.322, 15.446], [3.008, 7.614, 19.17], [0.326, 3.782, 19.795], [4.332, 10.507, 16.708], [0.341, 8.252, 13.169], [9.511, 3.805, 14.549], [6.574, 7.923, 14.848], [7.049, 10.084, 15.925], [0.98, 0.309, 10.828], [8.452, 3.702, 20.784], [7.667, 0.923, 17.684], [3.809, 8.079, 16.67]]}, "run_times": ["melt and quench of 2 cells with the learned potential PET-MAD, 64 runs (174 atoms): 3,138 to 5,772 s each on 4 vCPUs (AMD EPYC, Intel Xeon).", "r²SCAN relaxation, 128 runs (174 atoms): 139 to 947 s each on 16 vCPUs (AMD EPYC, Intel Xeon).", "HSE06 single point, 4 runs (174 atoms): 534 to 1,585 s each on 16 vCPUs (AMD EPYC, Intel Xeon)."]}